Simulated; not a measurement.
{"formula": "YMgAlSe4", "space_group": "Imma", "property": "point defect", "of": {"defect": "Sc on Mg's site"}, "method": {"name": "r²SCAN+rVV10 supercell at one k-point, searched from several starting structures in PBEsol, corrected for its size, and set against HSE06's band edges", "program": "VASP 6.6.1, with our DFT code for the band edges and the permittivity, and pydefect 0.10.1 for the correction"}, "notes": ["Charges from +1 to −1 were calculated, in a supercell of 56 atoms whose images lie 11.1 Å apart. There, at one mean-value k-point, away from Γ, VASP relaxed ten defect structures with PBEsol, and then, with r²SCAN+rVV10, the best at each charge that the defect held. A relaxation stops, often at its first step in the second functional, once it is predicted to gain under 4 meV more in the first or 8 meV in the second, and that gain is counted. One that runs out of steps may have up to 50 meV left. The size correction (after Kumagai and Oba) uses a static permittivity of 11.8 to 13.5 by axis.", "Only the nearest neighbours are listed, so longer bonds may be left out."], "caution": "Some of these results are doubtful; see the notes after them.", "values": {"host_band_gap_eV": 1.4, "stable_charges": [1, 0], "transition_levels": [{"charges": "+1/0", "above_valence_band_eV": 1.37, "below_conduction_band_eV": 0.02, "kind": "shallow donor"}], "formation_energy_with_fermi_level_at_valence_band_top_eV": {"+1": -1.69, "0": -0.31}, "formation_energy_with_fermi_level_in_mid_gap_eV": -0.99, "growth_for_these_energies": {"favours_the_defect": "most", "chemical_potentials_from_elements_at_0_K_eV": {"Sc": -2.38, "Mg": -1.24}, "in_equilibrium_with": ["the phases into which the crystal would decompose, in its place", "elemental Al", "solid MgSe from the Materials Project", "solid MgAl₂Se₄ (structure by analogy)", "solid Sc₂Se₃ from the Materials Project"]}}, "structure": {"cell": {"a": 7.867, "b": 7.874, "c": 11.121}, "sites": [["Y", "4c", 0.25, 0.25, 0.25], ["Mg", "4a", 0, 0, 0], ["Al", "4e", 0, 0.25, 0.619], ["Se", "8h", 0, 0.0065, 0.7524], ["Se", "8i", 0.2408, 0.25, 0.9963]], "relaxed_in": "r²SCAN+rVV10", "starting_structure": "a calculated one from the Alexandria database"}, "ground_state": {"method": "r²SCAN+rVV10", "program": "our DFT code", "energy_above_hull_meV_per_atom": 58, "magnetic_order": "none"}, "notes_on_the_results": {"notes": ["Its formation energy is below zero at every Fermi level, so either the crystal takes up this defect in bulk, or a competing phase that would limit it isn't listed.", "Aligned by the mean electrostatic potential, HSE06's valence-band top lies 0.32 eV below r²SCAN+rVV10's, and its conduction-band bottom 0.05 eV above r²SCAN+rVV10's, whose gap is 1.03 eV with the supercell's settings. Unless it is said below, a deep level stays put while those edges move, so its depth changes by that edge's shift.", "The level (+1/0) is shallow: no deeper state of its electron was found by a search that began in PBEsol, and a hydrogen-like model with a calculated band mass of 0.26 free-electron masses binds it by roughly 0.023 eV.", "At a charge of +1, it has 6 Se at 2.73 Å, where Mg had 6 Se at 2.74 Å.", "These energies put the crystal 58 meV per atom above its competing phases of other formulas, so it is taken as level with them, which narrows the chemical potentials' range or fixes them.", "Where Sc has a partly filled d or f shell, its levels are less sure, since r²SCAN misplaces such a shell. At a charge of −1 the extra electrons spread widely from each of the search's usual starting structures that settled in PBEsol, whose conduction band lies too low. So four distorted starting structures were relaxed again at a k-point where that band lies 0.71 eV higher. None gave a settled structure with those electrons localised in the gap. A DX centre isn't ruled out.", "With the Fermi level at the valence-band top, the formation energy is 1.95 eV at a charge of −1. By these runs that charge is never stable, and in a larger cell the defect may not keep it.", "No growth is in equilibrium with so unstable a crystal. Its own atoms' chemical potentials are on average 0.06 eV higher than those that are used, and one element's may be many times that, which would shift the formation energies, but not the levels.", "The remaining notes are on the crystal's structure and ground state.", "At its size, the gap in r²SCAN+rVV10 is typically 20 to 40% too narrow, by our tests, and can be under half the real one."], "on_the_method": {"known_error": "Twenty donors' levels were 0.15 eV from measured ones on average, but the seven deeper than 0.1 eV were 0.4 off and the worst 1.4; formation energies were 0.5 eV off for Schottky and Frenkel pairs, nearly all in halides, and a like calculation of neutral oxygen vacancies was 0.8 eV off."}}, "run_times": {"this_property": ["Our DFT code, r²SCAN single point, 2 runs (14 atoms): 8 s (3×3×3 k-mesh) and 18 s (5×5×5 k-mesh) on 4 vCPUs (AMD EPYC).", "Our DFT code, r²SCAN single point with band energies (14 atoms, 3×3×3 k-mesh, bands at 47 k-points): 10 s on 16 vCPUs (AMD EPYC).", "Our DFT code, r²SCAN single point with band energies, 2 runs (14 atoms): 11 s (3×3×3 k-mesh, bands at 5 k-points) and 13 s (4×4×4 k-mesh, bands at 4 k-points) on 4 vCPUs.", "Our DFT code, HSE06 single point (14 atoms, 48 k-points): 2.2 min on 16 vCPUs (Intel Xeon).", "Our DFT code, r²SCAN DFPT Γ-point phonons, permittivity and Born charges with their ground state (14 atoms, 72 k-points, further k-points of its own for the field's response): 60 s on 16 vCPUs (AMD EPYC).", "pydefect, finite-size charge corrections, 10 runs: 2 s each on 4 vCPUs (Intel Xeon), summing to 20 s.", "Its runs, timed or not, include those on the perfect crystal, and any on an element, but not those behind its hull of competing phases."]}}